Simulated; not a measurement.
{"formula": "Mn4InC2As", "space_group": "P-6m2", "property": "electric field gradients and quadrupole couplings", "method": {"name": "r²SCAN", "program": "dft", "known_error": "In our tests on 74 crystals, none a known magnet or with a U, 83 quadrupole couplings lay typically 10% from the measured ones, but small ones can be far off, and in four salts with nearly degenerate d orbitals Fe's Mössbauer splittings were mostly 1.6 to 3 times too large."}, "notes": ["The gradients are for atoms at rest. Vzz is the tensor's principal value of largest size. A coupling is the size of eQVzz/h, for the isotope's tabulated quadrupole moment Q (Stone, IAEA, INDC(NDS)-0833, 2021). A site's number counts its element's sites in the structure's order.", "Spin–orbit coupling is left out, which can move the gradients at and beside In. In our tests it moved some heavy elements' by next to nothing, and Bi's in Bi₂Se₃ by over half.", "The gradients are those of the magnetic state, whose order, uneven filling of the orbitals or slight distortion can give a site a gradient or an asymmetry that the structure's symmetry forbids. Where it makes a site's atoms differ, the largest is given. An NQR line leaves out the hyperfine field of that order, which would split it.", "The remaining notes are on the crystal's structure and ground state.", "r²SCAN can give a metal moments that are too large, or that the real one lacks, and can choose the wrong order."], "caution": "Some of these results are doubtful; see the notes after them.", "structure": {"cell": {"a": 3.041, "c": 12.104}, "sites": [["Mn", "2g", 0, 0, 0.354], ["Mn", "2h", "1/3", "2/3", 0.1879], ["In", "1a", 0, 0, 0], ["C", "2i", "2/3", "1/3", 0.2619], ["As", "1d", "1/3", "2/3", 0.5]], "relaxed_in": "r²SCAN", "starting_structure": "a calculated one from the Open Quantum Materials Database"}, "values": {"sites": {"Mn1": {"Vzz_1e21_V_per_m2": -0.63, "asymmetry": 0.0, "isotope": "55Mn", "quadrupole_coupling_size_MHz": 4.99, "highest_NQR_line_MHz": 1.5}, "Mn2": {"Vzz_1e21_V_per_m2": 0.27, "asymmetry": 0.0, "isotope": "55Mn", "quadrupole_coupling_size_MHz": 2.12, "highest_NQR_line_MHz": 0.637}, "In": {"Vzz_1e21_V_per_m2": -14.1, "asymmetry": 0.0, "isotope": "115In", "quadrupole_coupling_size_MHz": 262, "highest_NQR_line_MHz": 43.7}, "C": {"Vzz_1e21_V_per_m2": 0.53, "asymmetry": 0.0}, "As": {"Vzz_1e21_V_per_m2": -9.75, "asymmetry": 0.0, "Vzz_axis": "along c", "isotope": "75As", "quadrupole_coupling_size_MHz": 73.3, "highest_NQR_line_MHz": 36.7}}}, "ground_state": {"method": "r²SCAN", "program": "dft", "energy_above_hull_meV_per_atom": 126, "magnetic_order": "antiferromagnetic"}, "notes_on_the_results": {"notes": ["By Löwdin's projections, As's p orbital along the axis of Vzz holds 1.36 electrons, and the two across it 1.19 each on average. These counts move charge from anions to cations, so they compare only between sites with like neighbours, and to about 0.03 electron. In our tests an imbalance of under 0.2 electron followed the gradient poorly.", "At Mn1, Mn2, In and C, a coarser mesh of k-points may change the gradient by up to a quarter, or by 0.04 × 10²¹ V/m² where it is small."]}, "run_times": {"this_property": ["r²SCAN single point with electric field gradients, 2 runs (8 atoms, spin-polarised): 63 s (2,646 k-points) and 2.5 min (5,103 k-points) on 16 vCPUs (Intel Xeon).", "r²SCAN single point (8 atoms, 1,024 k-points, spin-polarised): 27 s on 16 vCPUs (Intel Xeon).", "Together these used 63 vCPU-minutes."]}}